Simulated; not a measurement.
{"formula": "Hf2AlSi", "space_group": "P2_1/m", "property": "orbital make-up of the electronic states", "method": {"name": "r²SCAN, with Löwdin's projections of the states", "program": "our DFT code", "known_error": "In our tests on 61 crystals, our DFT code and VASP agreed within 0.05 eV on a centre and 1 point on a share nine times in ten, but another choice of orbitals often changes a share by 10 to 60% of itself, and typically moves a centre by 0.1 eV, or by 0.3 for an early metal's d and 0.7 for a metal's p."}, "notes": ["Our DFT code projects the states on free atoms' orbitals, made orthogonal by Löwdin's method, and our own script averages over energy, so counts and shares are approximate.", "A shell's centre is the mean energy of the middle 80% of its filled states, over all its element's atoms, and its marks are the means around their 10% and 90% points. Its count includes its share of the bonds, so a formally empty shell has one too.", "Energies are from the Fermi level, and states are counted down to −17 eV. A shell may have gaps between its marks, so its centre is a mean and needn't be a level. Weight in a distant band can pull a mark far out, and the centre too.", "Densities of states are of both spins, and are converged to about 5%, except beside narrow peaks and in dips. Those at the Fermi level are averaged over about 0.1 eV, so beside a steep edge they take in its tail.", "The rest of the states lies in shells that aren't named, such as most elements' outer s, or in no orbital, as between the atoms. Most metals' empty p shells aren't projected on, so their neighbours' counts and shares take in part of that weight.", "These states are calculated without spin–orbit coupling, which would split Hf 5d."], "structure": {"cell": {"a": 5.372, "b": 3.78, "c": 7.57, "beta": 110.5}, "sites": [["Hf", "2e", 0.2037, 0.25, 0.4207], ["Hf", "2e", 0.7308, 0.25, 0.9318], ["Al", "2e", 0.6243, 0.25, 0.2885], ["Si", "2e", 0.1386, 0.25, 0.7919]], "relaxed_in": "r²SCAN", "starting_structure": "a calculated one from the Alexandria database"}, "values": {"filled_shells": {"Hf 5d": {"electrons_per_atom": 3.2, "centre_eV": -2.04, "lower_mark_eV": -5.8, "upper_mark_eV": -0.4}, "Al 3p": {"electrons_per_atom": 2.3, "centre_eV": -3.1, "lower_mark_eV": -8.2, "upper_mark_eV": -1.0}, "Si 3p": {"electrons_per_atom": 3.0, "centre_eV": -3.51, "lower_mark_eV": -6.2, "upper_mark_eV": -1.6}}, "states_at_the_fermi_level_per_eV_per_atom": 0.46, "mean_states_per_eV_per_atom_in_ranges_from_the_fermi_level": {"−1.5 to 0 eV": 0.63, "−0.3 to 0 eV": 0.48, "0 to 0.3 eV": 0.42, "0 to 1.5 eV": 0.35}, "shares_at_the_fermi_level_percent": {"Hf 5d": 83, "Al 3p": 7, "Si 3p": 4, "the rest": 6}, "states_at_the_fermi_level_per_eV_per_atom_of_its_element": {"Hf 5d": 0.77, "Al 3p": 0.13, "Si 3p": 0.072}}, "ground_state": {"method": "r²SCAN", "program": "our DFT code", "energy_above_hull_meV_per_atom": 52, "magnetic_order": "none"}, "notes_on_the_results": {"notes": ["Within 1.5 eV of the Fermi level the density of states, per eV and atom and averaged over about 0.1 eV, is highest (0.85) at −1.20 eV. It stays above half of that from −2.98 to +0.13 eV, which reaches beyond those 1.5 eV. Within 1.5 eV of the Fermi level it is lowest (0.21) at +0.70 eV."]}, "run_times": {"this_property": ["Our DFT code, r²SCAN single point with density of states (8 atoms, 315 k-points, 2,210-point k-mesh for the density of states): 53 s on 16 vCPUs (Intel Xeon)."]}}